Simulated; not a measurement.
{"material": "amorphous Be₀.₈Al₀.₂O₁.₁ on InGaAs₂", "family": "amorphous insulators on silicon, germanium and other cubic channels", "design": {"channel": "InGaAs2", "host": "Be", "guest": "Al", "share": 0.2, "nitrogen": 0}, "what": "one cell of amorphous Be₀.₈Al₀.₂O₁.₁", "formula": "Al14Be56O77", "method": "Quenched from the melt with the learned potential PET-MAD, which also gave the vibrations, and relaxed with its cell in r²SCAN (our DFT code). The gap with vibrations is from one snapshot, so its difference from the gap at rest is noisy. A gap is at Γ. It passes over one filled level for every 20 anions, and up to as many empty ones that are spread over fewer than ten atoms. The optical permittivity is from r²SCAN in VASP.", "check_against_measurements": {"summary": "This method failed its check, against internal photoemission from one group on 12 channels and photoemission from seven groups on silicon. Between channels, a change in the insulator's conduction edge over the channel's valence edge was 0.68 eV off (root mean square), where 0.5 was allowed and predicting no change gives 0.70. A change of insulator was 0.69 eV off for electrons, against 0.64, and 0.87 for holes, against 0.92. Without silica, both were about twice as far off as predicting no change. Against internal photoemission, the conduction edges of insulators other than silica lay 0.5 eV too low on silicon, on average, and 0.5 eV too high on germanium. Barriers for holes were 0.7 eV too high on average, and Al₂O₃'s and HfO₂'s on silicon 0.9 to 2.3 eV too high. Nine of the alloy channels weren't compared, SiGe among them. The channel's gap, which the barrier for electrons subtracts, is unchecked, as are the density, the permittivity and the bonds.", "properties": {}}, "caveats": ["By our own rule, a cell is partly crystallised if its cations' strongest Bragg peak is over half a perfect crystal's. Glassy ones have 0.15 to 0.4 of it, and some lie between.", "The hybrid's gaps of these glasses can miss those of real films by about 2 eV either way. Silica's is 9.9 eV against a measured 8.9 (Afanas'ev and Stesmans, 2000)."], "quench_ps": 15.0, "partly_crystallised": false, "density_g_cm3": 2.443, "optical_permittivity_zz": 2.61, "gap_ev": {"r2scan": 5.051, "hse06": 6.194, "dielectric_dependent_pbe0": 8.259, "dielectric_dependent_pbe0_with_vibrations": 7.818}, "cations": {"Al": {"anions_around": 4.214, "median_bond_angstrom": 1.777}, "Be": {"anions_around": 3.357, "median_bond_angstrom": 1.58}}, "largest_force_left_ev_angstrom": 0.042, "structure_from_learned_potential": {"lattice_angstrom": [[11.295, 0.0, 0.0], [0.0, 11.295, 0.0], [0.0, 0.0, 11.295]], "sites_fractional": [["O", 0.4791, 0.8969, 0.5224], ["O", 0.3308, 0.1359, 0.6639], ["Be", 0.534, 0.7921, 0.0222], ["O", 0.7834, 0.0577, 0.234], ["Be", 0.5764, 0.9835, 0.5574], ["O", 0.2843, 0.3157, 0.8734], ["O", 0.0174, 0.5639, 0.5697], ["O", 0.4572, 0.5017, 0.44], ["Be", 0.1206, 0.4023, 0.2535], ["O", 0.8736, 0.4139, 0.6661], ["Be", 0.6111, 0.8821, 0.8037], ["Be", 0.5056, 0.7588, 0.4864], ["O", 0.8432, 0.9963, 0.0143], ["Be", 0.9193, 0.445, 0.3616], ["O", 0.9291, 0.013, 0.7121], ["Be", 0.7843, 0.5562, 0.3047], ["Be", 0.1874, 0.9872, 0.9483], ["O", 0.7083, 0.9877, 0.6074], ["O", 0.2366, 0.5134, 0.5261], ["O", 0.3361, 0.5213, 0.7481], ["Al", 0.23, 0.4576, 0.8427], ["Be", 0.3177, 0.4962, 0.4173], ["Al", 0.5197, 0.405, 0.5474], ["Be", 0.3806, 0.1887, 0.1401], ["O", 0.8588, 0.4619, 0.234], ["Be", 0.511, 0.8399, 0.2672], ["O", 0.0843, 0.4395, 0.7937], ["Be", 0.4444, 0.8164, 0.6539], ["O", 0.0401, 0.3108, 0.1853], ["O", 0.4263, 0.2705, 0.4707], ["O", 0.4399, 0.5104, 0.1306], ["Be", 0.7925, 0.3081, 0.7071], ["Be", 0.665, 0.0242, 0.2925], ["O", 0.0652, 0.1631, 0.3751], ["Be", 0.1025, 0.4695, 0.5085], ["Be", 0.1283, 0.5938, 0.3034], ["O", 0.8291, 0.7911, 0.4327], ["Be", 0.3419, 0.275, 0.3606], ["Be", 0.9453, 0.8433, 0.4778], ["Al", 0.9976, 0.1152, 0.8079], ["O", 0.1733, 0.8285, 0.8877], ["O", 0.1107, 0.2003, 0.7451], ["O", 0.7004, 0.3038, 0.8127], ["Be", 0.1273, 0.8189, 0.3776], ["O", 0.8317, 0.5459, 0.4349], ["Be", 0.0122, 0.2657, 0.4531], ["O", 0.1842, 0.7024, 0.7093], ["Be", 0.8026, 0.2841, 0.9002], ["Be", 0.663, 0.5846, 0.1781], ["O", 0.4956, 0.3128, 0.6765], ["Be", 0.7994, 0.9633, 0.7075], ["Be", 0.8344, 0.6222, 0.7595], ["Be", 0.775, 0.6735, 0.4904], ["Be", 0.0263, 0.9331, 0.6595], ["Be", 0.014, 0.5282, 0.8755], ["O", 0.3549, 0.1756, 0.2711], ["O", 0.5724, 0.1114, 0.3395], ["O", 0.0685, 0.7247, 0.0802], ["O", 0.5567, 0.517, 0.6642], ["O", 0.1566, 0.9609, 0.6766], ["O", 0.0649, 0.4752, 0.3617], ["O", 0.4656, 0.83, 0.1299], ["O", 0.5195, 0.9635, 0.88], ["O", 0.6347, 0.5235, 0.3014], ["Be", 0.2473, 0.0422, 0.6052], ["O", 0.8899, 0.318, 0.4161], ["O", 0.4017, 0.3014, 0.0755], ["Be", 0.4136, 0.3199, 0.9358], ["Be", 0.6345, 0.3874, 0.3087], ["O", 0.4818, 0.4431, 0.9025], ["Al", 0.6394, 0.6501, 0.6671], ["Al", 0.0166, 0.3351, 0.7009], ["Be", 0.2207, 0.8589, 0.7462], ["Be", 0.9731, 0.0386, 0.0383], ["Be", 0.5536, 0.2038, 0.4413], ["O", 0.2487, 0.0331, 0.4692], ["O", 0.6419, 0.8892, 0.2868], ["O", 0.5553, 0.1237, 0.5642], ["O", 0.7578, 0.6709, 0.2249], ["Al", 0.3071, 0.5027, 0.2025], ["O", 0.2786, 0.6032, 0.3209], ["O", 0.9072, 0.8597, 0.2136], ["Al", 0.2591, 0.1821, 0.7949], ["O", 0.0684, 0.7165, 0.3092], ["O", 0.1566, 0.5167, 0.1638], ["O", 0.0015, 0.074, 0.1661], ["Al", 0.2955, 0.6117, 0.629], ["Al", 0.6631, 0.6598, 0.9507], ["O", 0.7154, 0.6229, 0.8158], ["Be", 0.1512, 0.8143, 0.0253], ["Be", 0.7686, 0.8997, 0.9499], ["O", 0.4917, 0.212, 0.8806], ["O", 0.8119, 0.3047, 0.038], ["O", 0.6404, 0.3293, 0.4402], ["O", 0.9828, 0.4997, 0.0074], ["O", 0.6091, 0.3285, 0.1874], ["O", 0.4759, 0.7253, 0.3488], ["O", 0.0592, 0.0466, 0.9348], ["O", 0.5714, 0.7879, 0.7136], ["Be", 0.4371, 0.2026, 0.6058], ["Be", 0.446, 0.0809, 0.3043], ["O", 0.2889, 0.0511, 0.8807], ["O", 0.6785, 0.8076, 0.005], ["Be", 0.1188, 0.0429, 0.4188], ["O", 0.9618, 0.6379, 0.8033], ["O", 0.4026, 0.7059, 0.5759], ["Be", 0.3384, 0.7158, 0.3632], ["Al", 0.0301, 0.6791, 0.6663], ["O", 0.4227, 0.0699, 0.0857], ["O", 0.6257, 0.6748, 0.4984], ["Be", 0.551, 0.5976, 0.393], ["Be", 0.0069, 0.7648, 0.1966], ["Be", 0.7602, 0.0635, 0.0988], ["Be", 0.4682, 0.481, 0.7686], ["Be", 0.0933, 0.5842, 0.0525], ["O", 0.7448, 0.9103, 0.818], ["Be", 0.4948, 0.3813, 0.1317], ["O", 0.7706, 0.2241, 0.5984], ["Al", 0.5279, 0.0944, 0.9707], ["Al", 0.7774, 0.8085, 0.2858], ["O", 0.2785, 0.3877, 0.3118], ["Be", 0.3331, 0.9304, 0.4252], ["Al", 0.3583, 0.9396, 0.1419], ["Be", 0.5014, 0.5451, 0.0033], ["Be", 0.6888, 0.1217, 0.6015], ["Be", 0.5673, 0.288, 0.7948], ["Be", 0.9072, 0.9949, 0.224], ["O", 0.9839, 0.8147, 0.6081], ["O", 0.6563, 0.1357, 0.0499], ["O", 0.0438, 0.924, 0.4168], ["O", 0.9075, 0.2452, 0.8154], ["O", 0.2186, 0.9231, 0.0783], ["O", 0.2594, 0.816, 0.4016], ["Be", 0.7764, 0.2973, 0.4834], ["O", 0.6488, 0.546, 0.0525], ["O", 0.5048, 0.6782, 0.9535], ["Al", 0.923, 0.3958, 0.1096], ["O", 0.1817, 0.5849, 0.9302], ["Be", 0.1824, 0.6971, 0.8525], ["Be", 0.0348, 0.1836, 0.2403], ["O", 0.4024, 0.9511, 0.2969], ["O", 0.8026, 0.64, 0.6268], ["Be", 0.6908, 0.265, 0.0967], ["Be", 0.8819, 0.5229, 0.572], ["O", 0.3558, 0.8753, 0.7393], ["O", 0.0743, 0.3342, 0.5535], ["Be", 0.389, 0.9684, 0.8283]]}, "structure_after_r2scan": {"lattice_angstrom": [[11.139, 0.057, -0.023], [0.057, 11.387, -0.009], [-0.023, -0.009, 11.33]], "sites_fractional": [["O", 0.4755, 0.898, 0.5209], ["O", 0.3331, 0.1342, 0.6649], ["Be", 0.5322, 0.7877, 0.0247], ["O", 0.7835, 0.0601, 0.2359], ["Be", 0.5725, 0.9849, 0.5581], ["O", 0.2836, 0.3157, 0.8733], ["O", 0.018, 0.562, 0.5708], ["O", 0.4595, 0.5025, 0.4402], ["Be", 0.1213, 0.4033, 0.2532], ["O", 0.8718, 0.41, 0.6611], ["Be", 0.6129, 0.8813, 0.8041], ["Be", 0.5048, 0.7592, 0.4877], ["O", 0.841, 0.9954, 0.0173], ["Be", 0.9197, 0.4436, 0.3614], ["O", 0.9286, 0.014, 0.7122], ["Be", 0.7849, 0.5575, 0.3062], ["Be", 0.1876, 0.0011, 0.9561], ["O", 0.7055, 0.9856, 0.6111], ["O", 0.239, 0.514, 0.5239], ["O", 0.3359, 0.5192, 0.7464], ["Al", 0.2304, 0.457, 0.8419], ["Be", 0.3199, 0.4974, 0.4153], ["Al", 0.5208, 0.4056, 0.5478], ["Be", 0.38, 0.1873, 0.14], ["O", 0.8584, 0.4621, 0.2343], ["Be", 0.5104, 0.8406, 0.2677], ["O", 0.0827, 0.4376, 0.7936], ["Be", 0.4433, 0.8142, 0.6579], ["O", 0.0414, 0.3113, 0.1856], ["O", 0.4242, 0.2717, 0.4691], ["O", 0.4392, 0.5076, 0.1276], ["Be", 0.7945, 0.3038, 0.7069], ["Be", 0.6639, 0.0252, 0.2932], ["O", 0.0679, 0.1631, 0.3746], ["Be", 0.1042, 0.4695, 0.5081], ["Be", 0.1263, 0.5944, 0.3039], ["O", 0.829, 0.7898, 0.432], ["Be", 0.3394, 0.2754, 0.3586], ["Be", 0.9441, 0.8449, 0.4779], ["Al", 0.9981, 0.1167, 0.8057], ["O", 0.1698, 0.8225, 0.8843], ["O", 0.1116, 0.2002, 0.7427], ["O", 0.6993, 0.3034, 0.8112], ["Be", 0.1262, 0.8198, 0.3783], ["O", 0.8313, 0.5452, 0.4361], ["Be", 0.0158, 0.2659, 0.4524], ["O", 0.1841, 0.6997, 0.707], ["Be", 0.8024, 0.2855, 0.8996], ["Be", 0.6664, 0.5827, 0.1768], ["O", 0.4932, 0.314, 0.6753], ["Be", 0.7998, 0.9606, 0.7095], ["Be", 0.8348, 0.6278, 0.7609], ["Be", 0.7757, 0.674, 0.4909], ["Be", 0.0261, 0.9329, 0.6599], ["Be", 0.0144, 0.5281, 0.8754], ["O", 0.3496, 0.1753, 0.2699], ["O", 0.5693, 0.1118, 0.3398], ["O", 0.0701, 0.7263, 0.0802], ["O", 0.5588, 0.5156, 0.664], ["O", 0.1571, 0.9606, 0.6779], ["O", 0.065, 0.4758, 0.3618], ["O", 0.4624, 0.8279, 0.1309], ["O", 0.5223, 0.9669, 0.8779], ["O", 0.6349, 0.5244, 0.3006], ["Be", 0.2489, 0.0404, 0.6075], ["O", 0.8913, 0.3174, 0.415], ["O", 0.4044, 0.2979, 0.0747], ["Be", 0.4142, 0.3189, 0.9354], ["Be", 0.636, 0.389, 0.3101], ["O", 0.4826, 0.4408, 0.9016], ["Al", 0.6386, 0.6495, 0.667], ["Al", 0.0182, 0.3348, 0.6983], ["Be", 0.2195, 0.8596, 0.7511], ["Be", 0.971, 0.0413, 0.0391], ["Be", 0.5533, 0.2052, 0.4406], ["O", 0.2509, 0.0312, 0.472], ["O", 0.6421, 0.891, 0.2857], ["O", 0.5551, 0.1248, 0.5626], ["O", 0.7591, 0.6708, 0.2256], ["Al", 0.3066, 0.5047, 0.2012], ["O", 0.2794, 0.604, 0.3196], ["O", 0.9076, 0.8615, 0.2137], ["Al", 0.2615, 0.1835, 0.7946], ["O", 0.067, 0.7175, 0.3104], ["O", 0.1538, 0.5186, 0.164], ["O", 0.0026, 0.0753, 0.1664], ["Al", 0.2966, 0.6106, 0.6284], ["Al", 0.6638, 0.6587, 0.9513], ["O", 0.7149, 0.6228, 0.8162], ["Be", 0.1497, 0.8158, 0.0199], ["Be", 0.7684, 0.898, 0.9524], ["O", 0.4901, 0.2106, 0.8779], ["O", 0.8125, 0.3049, 0.0373], ["O", 0.6416, 0.3301, 0.4413], ["O", 0.98, 0.5014, 0.0071], ["O", 0.6109, 0.3297, 0.1894], ["O", 0.4766, 0.7264, 0.3494], ["O", 0.0576, 0.0528, 0.9362], ["O", 0.5726, 0.7878, 0.7143], ["Be", 0.4354, 0.2043, 0.6042], ["Be", 0.4408, 0.0806, 0.3071], ["O", 0.2887, 0.0535, 0.8812], ["O", 0.6774, 0.8056, 0.005], ["Be", 0.1203, 0.0428, 0.4195], ["O", 0.9641, 0.639, 0.8027], ["O", 0.4036, 0.7063, 0.5785], ["Be", 0.3379, 0.7163, 0.3608], ["Al", 0.029, 0.6791, 0.6638], ["O", 0.4216, 0.0687, 0.0853], ["O", 0.626, 0.6752, 0.4995], ["Be", 0.5521, 0.5983, 0.3933], ["Be", 0.0077, 0.7662, 0.1963], ["Be", 0.7585, 0.0645, 0.1014], ["Be", 0.4695, 0.4782, 0.7674], ["Be", 0.0918, 0.5857, 0.052], ["O", 0.749, 0.9053, 0.8197], ["Be", 0.4943, 0.3796, 0.132], ["O", 0.7741, 0.2191, 0.5977], ["Al", 0.5268, 0.0953, 0.9701], ["Al", 0.778, 0.8079, 0.285], ["O", 0.2797, 0.3896, 0.3087], ["Be", 0.3371, 0.9277, 0.4298], ["Al", 0.3567, 0.9404, 0.142], ["Be", 0.5021, 0.5423, 0.0017], ["Be", 0.6898, 0.1193, 0.601], ["Be", 0.5655, 0.2863, 0.793], ["Be", 0.9089, 0.9958, 0.2256], ["O", 0.9827, 0.8156, 0.608], ["O", 0.6548, 0.1382, 0.0513], ["O", 0.0422, 0.926, 0.4165], ["O", 0.907, 0.2459, 0.8133], ["O", 0.2162, 0.9252, 0.0746], ["O", 0.2596, 0.8157, 0.4029], ["Be", 0.7787, 0.2964, 0.4856], ["O", 0.6518, 0.545, 0.0516], ["O", 0.5032, 0.6756, 0.9546], ["Al", 0.9226, 0.3973, 0.1091], ["O", 0.1798, 0.5829, 0.9287], ["Be", 0.1791, 0.6933, 0.8493], ["Be", 0.0367, 0.1846, 0.2401], ["O", 0.4007, 0.9515, 0.2966], ["O", 0.8042, 0.6407, 0.6277], ["Be", 0.6913, 0.2651, 0.0979], ["Be", 0.8818, 0.5209, 0.5729], ["O", 0.356, 0.8752, 0.7431], ["O", 0.0785, 0.3346, 0.5521], ["Be", 0.3897, 0.9699, 0.829]]}, "run_times": ["r²SCAN and HSE06 on the channel's crystal in our DFT code (8 atoms): 279 s on 16 vCPUs (AMD EPYC).", "melt, quench and vibrations of the glass with PET-MAD, 6 runs (147 atoms): 2,526 to 6,368 s each on 4 vCPUs (AMD EPYC).", "r²SCAN relaxation of the glass in our DFT code, 6 runs (147 atoms): 114 to 233 s each on 16 vCPUs (AMD EPYC).", "levels of the glass in our DFT code, once with HSE06 and twice with dielectric-dependent PBE0, 6 runs (147 atoms): 139 to 283 s each on 16 vCPUs (AMD EPYC, Intel Xeon).", "melt and quench of the insulator on the channel with PET-MAD, 10 runs (289 atoms): 816 to 2,009 s each on 16 vCPUs (AMD EPYC, Intel Xeon).", "r²SCAN relaxation of the stack in our DFT code, 10 runs (289 atoms): 295 to 456 s each on 16 vCPUs (Intel Xeon)."]}